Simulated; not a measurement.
{"formula": "CaAgSn2", "space_group": "Cmcm", "property": "Bader charges", "method": {"name": "r²SCAN, with Bader's analysis of the density", "program": "our DFT code", "known_error": "In our tests on over 100 crystals, our DFT code's and VASP's mean charges of an element differed by 0.01 e in the median, and by about 0.3 e at most, in perchlorates, where our DFT code's match a calculation with all the electrons."}, "notes": ["Sites are numbered by element in the order of the structure's list, and are given only where an element's atoms differ by 0.05 e or more.", "A Bader charge is not an oxidation state: in a salt it's usually smaller, and in an alloy it also counts how the atoms share the space.", "Our own script averages the atoms' charges, and gives any maximum of the density on a bond between two like atoms of a non-metal or metalloid to those atoms.", "Electrons between the atoms, as in an electride, count as an atom's unless the density has a maximum there.", "The values leave out spin–orbit coupling.", "The remaining notes are on the crystal's structure and ground state.", "r²SCAN puts grey tin, the reference for Sn, about 0.1 eV per atom too far below white tin, the metal (against the real difference in Mehl et al., arXiv:2010.07168). So a metal's formation energy can be about 0.1 eV too high for each Sn atom, as our fit to measured intermetallics also finds, with a wide scatter. That changes its energy above the hull only where elemental Sn is a competing phase."], "values": {"mean_charges_e": {"Ca": 1.44, "Ag": -0.63, "Sn": -0.4}, "charges_of_unlike_sites_e": {"Sn1": -0.72, "Sn2": -0.09}, "mean_basin_volumes_Å3": {"Ca": 16.4, "Ag": 25.5, "Sn": 32.0}}, "structure": {"cell": {"a": 4.595, "b": 20.763, "c": 4.442}, "sites": [["Ca", "4c", 0, 0.1022, 0.25], ["Ag", "4c", 0, 0.3326, 0.25], ["Sn", "4c", 0, 0.4599, 0.25], ["Sn", "4c", 0, 0.7523, 0.25]], "relaxed_in": "r²SCAN", "starting_structure": "a calculated one from the Open Quantum Materials Database"}, "ground_state": {"method": "r²SCAN", "program": "our DFT code", "energy_above_hull_meV_per_atom": 65, "magnetic_order": "none"}, "run_times": {"this_property": ["Our DFT code, r²SCAN single point with Bader charges (8 atoms, 432 k-points): 34 s on 4 vCPUs (Intel Xeon)."]}}